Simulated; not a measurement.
{"formula": "CrTiO3", "space_group": "P1", "property": "refractive index and optical absorption", "method": {"name": "r²SCAN+U by independent particles, moved to HSE06's gap, without excitons, local fields, phonons or spin–orbit coupling", "program": "dft", "known_error": "We have no test on magnets, and in our tests on 54 other crystals with direct gaps over 1.2 eV, it missed the refractive index measured below the gap by 3% on average."}, "notes": ["In a magnet one shift for all transitions is crude, and those within an ion's own shell, which colour many such crystals, are missing.", "HSE06 can hold up moments and open a false gap in a compound that is really a metal, as many with one d electron or a mixed valence are.", "The onsets share the error of HSE06's gap. In our tests on 44 magnetic insulators of 3d metals, HSE06 missed the measured gap, mostly an edge of absorption, by 0.7 eV on average, and was usually too wide.", "The remaining notes are on the crystal's structure and ground state.", "The crystal's structure is within 0.1 Å of space group P-1.", "In our tests on oxides, the gap in r²SCAN with a U missed measured ones by 0.5 eV on average, and was about as often too wide as too narrow.", "r²SCAN+U can choose the wrong magnetic order, or give one to a crystal that really has none.", "With a U, an order of the d orbitals can distort a crystal far more than it really does."], "caution": "The crystal's structure or ground state is in some doubt; see the notes after the results.", "structure": {"cell": {"a": 5.044, "b": 5.051, "c": 5.416, "alpha": 63.62, "beta": 63.24, "gamma": 60.21}, "sites": [["Cr", "1a", 0, 0, 0], ["Cr", "1a", 0.3109, 0.3073, 0.0706], ["Ti", "1a", 0.5062, 0.5144, 0.4756], ["Ti", "1a", 0.8122, 0.7907, 0.5949], ["O", "1a", 0.0923, 0.4006, 0.791], ["O", "1a", 0.2106, 0.92, 0.2779], ["O", "1a", 0.3939, 0.7096, 0.7894], ["O", "1a", 0.5988, 0.2077, 0.288], ["O", "1a", 0.7102, 0.1048, 0.7897], ["O", "1a", 0.9134, 0.6061, 0.2704]], "relaxed_in": "r²SCAN+U (U = 1 eV on Cr and 1.4 eV on Ti)", "starting_structure": "a calculated one from the Open Quantum Materials Database"}, "values": {"refractive_index_at_long_wavelengths": 2.48, "electronic_permittivity": 6.16, "refractive_index_at_589_nm": 3.13, "refractive_index_at_589_nm_by_polarisation": {"at 41° from c": 2.83, "at 52° from b": 3.06, "at 20° from a": 3.46}, "birefringence_at_long_wavelengths": 0.141, "birefringence_at_589_nm": 0.623, "abbe_number": null, "onset_of_direct_absorption_at_1_per_μm_eV": 2.15, "onset_above_band_gap_eV": 0.05, "onset_of_direct_absorption_at_10_per_μm_eV": 2.23, "direct_absorption_at_589_nm_per_μm": 0, "efficiency_of_an_ideal_solar_cell_0.5_μm_thick_by_direct_absorption_percent": 19.0}, "ground_state": {"method": "r²SCAN+U", "program": "dft", "energy_above_hull_meV_per_atom": 23, "magnetic_order": "antiferromagnetic"}, "notes_on_the_results": {"notes": ["Every transition is moved up by 0.89 eV, which makes the least direct gap 2.15 eV, as in HSE06. The band gap in HSE06 is 2.09 eV, and without phonons nothing is absorbed between the two.", "The transition across r²SCAN+U's least direct gap is weak: its Kane energy 2|p|²/m is 0.02 eV, as a mean over polarisations. No transition at that point up to 3.0 eV higher has a mean Kane energy of 1 eV. But absorption is strong just above that gap, so the transition across the least direct gap doesn't describe the edge.", "The polarisations' onsets lie close together: their spread, from where one reaches 1 per μm to where all do, is 0.03 eV.", "Up to 9 eV, the mean ε₂, smoothed, has peaks of 6.6 at 2.6 eV, 2.3 at 4.6 eV and 6.7 at 7.7 eV.", "The mean index rises by 0.0106 from 656 to 486 nm, for an Abbe number of 203.3, which doesn't count, since the crystal absorbs at or near those wavelengths.", "Sunlight (AM1.5G) offers 12.6 mA/cm² above the band gap of 2.09 eV, of which a film 500 nm thick on a mirror, with no reflection at its front, absorbs 11.5 by direct transitions. With only the radiative loss of a perfect absorber with that gap, a film's efficiency would be 19.0%.", "The remaining notes are on the crystal's structure and ground state.", "The crystal's relaxation began in space group R-3 with 10 atoms in the primitive cell, and didn't keep that symmetry.", "The lowest calculated mixture of competing phases rests on the fitted energy of Cr, with which that metal's compounds are usually off by 0.1 eV for each of its atoms, and seldom by over 0.3. Alloys and other metal-rich compounds of Cr are left out in r²SCAN+U, and one of them might lower the mixture."]}, "run_times": {"this_property": ["HSE06 single point with band energies (20 atoms, 32 k-points, bands at 5 k-points, spin-polarised): 2.2 min on 16 vCPUs (AMD EPYC).", "r²SCAN+U single point with independent-particle optics, 2 runs (20 atoms, 210 k-points, spin-polarised): 2.9 min (1 k-point for the optics, 65 empty bands) and 17 min (90 empty bands) on 16 vCPUs (AMD EPYC).", "Together these used 6.0 vCPU-hours."]}}